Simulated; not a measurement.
{"formula": "NaCaLaH6", "space_group": "P3", "property": "lattice thermal conductivity", "of": {"temperature_K": 600}, "method": {"name": "the phonons' Boltzmann equation with three-phonon, four-phonon and isotope scattering, and wave-like tunnelling between branches, on forces from r²SCAN", "program": "The DFT code, phono3py 4.13 and FourPhonon 1.3, with our own scripts for the force constants", "known_error": "In our tests near 300 K, some in PBEsol, crystals that were too anharmonic for this method or had imaginary modes came out at 0.3 to 4 times the measured value."}, "notes": ["The crystal is taken as perfectly ordered, and any mixing of its elements on one kind of site, as in a solid solution, would usually lower the conductivity, and greatly if their masses differ widely.", "Wavevectors q are in the reciprocal axes of the conventional cell.", "The remaining notes are on the crystal's structure and ground state.", "The gap in r²SCAN is typically 20 to 30% too narrow, by our tests."], "caution": "Some of these results are doubtful; see the notes after them.", "values": {"conductivity_W_per_m_K": null}, "structure": {"cell": {"a": 5.929, "c": 3.747}, "sites": [["Na", "1a", 0, 0, 0], ["Ca", "1b", "1/3", "2/3", 0.0534], ["La", "1c", "2/3", "1/3", 0.5481], ["H", "3d", 0.0907, 0.72, 0.5529], ["H", "3d", 0.4182, 0.0863, 0.0482]], "relaxed_in": "r²SCAN", "starting_structure": "a calculated one, made by putting other elements into a structure from the Materials Project or the Crystallography Open Database and relaxing it with the learned potential PET-OMat"}, "ground_state": {"method": "r²SCAN", "program": "dft", "energy_above_hull_meV_per_atom": 14, "magnetic_order": "none"}, "notes_on_the_results": {"notes": ["The conductivity isn't settled, since at 600 K the calculated widths of its phonons are on average 16.1% of their frequencies, counting none as over 100%, and we trust this perturbation theory only up to 8%. Without four-phonon scattering, whose calculated rates are unsure once they are so high, the mean width would be 9.6%. The fitted force constants give no imaginary phonon.", "The solution itself came to 1.21 W/(m K), as a mean over directions. That and the figures below may be far off, and count as no values. In our tests, crystals that were too anharmonic mostly came out at 0.4 to 0.9 times their measured conductivities, but CuI at 4 times. The force constants were fitted to the forces in 158 randomly displaced supercells, with Born charges found by perturbation theory with r²SCAN.", "By direction, the solution came to 0.88 W/(m K) in the plane of a and b, and 1.88 along c.", "The heat capacity is 2.64 MJ/(m³ K). In displacements as large as classical thermal motion's, the cubic forces are 30% of the harmonic ones. The strongest bonds set that figure, which says little of a loosely held atom. Over all the modes, most of which carry little heat, the phonons' widths are on average 16.1% of their frequencies, and would be 9.6% without four-phonon scattering. Four-phonon collisions make 29% of the scattering of those that carry the heat.", "Half of the heat is carried by phonons below 95 cm⁻¹, and nine tenths below 212, in a spectrum that reaches 1175 and whose widest gap runs from 225 to 540. Half is carried by free paths of over 2.0 nm, in modes that hold 3.4% of the heat capacity. Half is carried by phonons that are faster than 2.3 km/s, and half by those that live longer than 0.81 ps. These medians follow whichever modes still carry the heat, so more scattering can raise them. Those figures are of the mean over directions. In the worst one, half of the heat is carried by modes that hold 1.9% of the heat capacity, and the carriers' velocities have a median component that way of 1.4 km/s, and their lifetimes a median of 0.70 ps. In the best, those are 2.0%, 2.3 km/s and 0.86 ps.", "By frequency, in steps of 100 cm⁻¹ from zero, the shares of the heat are 53, 36, 3, 0, 0, 1, 2 and 1%, with 5% above 800. By branch, counted from the lowest at each wavevector, the first 6 carry 9, 26, 9, 23, 5 and 7%, and the other 21 together 20%.", "These are the 8 modes with the largest shares of the heat on this mesh of 1,053 wavevectors, each with its number of equivalent wavevectors, its frequency, speed and lifetime, and their joint share: branch 2 at q = (0, 0, 1/13), ×2, 23 cm⁻¹, 3.3 km/s, 11 ps, 2.6%; branch 2 at q = (1/9, 0, 1/13), ×6, 31 cm⁻¹, 3.1 km/s, 5.2 ps, 2.6%; branch 1 at q = (1/9, 0, 2/13), ×6, 48 cm⁻¹, 2.9 km/s, 4.2 ps, 1.4%; branch 2 at q = (0, 1/9, 1/13), ×6, 31 cm⁻¹, 2.9 km/s, 2.7 ps, 1.2%; branch 2 at q = (1/9, 0, 2/13), ×6, 50 cm⁻¹, 3.1 km/s, 3.0 ps, 1.1%; branch 2 at q = (2/9, 0, 1/13), ×6, 46 cm⁻¹, 2.7 km/s, 3.4 ps, 1.0%; branch 2 at q = (1/9, 1/9, 0), ×6, 35 cm⁻¹, 2.6 km/s, 3.1 ps, 1.0%; branch 2 at q = (2/9, −1/9, 2/13), ×6, 55 cm⁻¹, 2.5 km/s, 3.6 ps, 0.9%. The modes nearest Γ also stand for the longer waves that the mesh misses, so their shares, and those of the lowest frequencies, depend on the mesh. The four-phonon rates are sampled at random, so the lifetime and share of a mode that is scattered mostly that way can be far off.", "It would be 57% higher without four-phonon scattering, the same with one isotope of each element, and 4% lower by relaxation times, which treat every collision as resisting the flow. Tunnelling between modes gives 45% of it, or 0.55 W/(m K), which is left out of the shares of the heat above. Our own correction for the longest sound waves, which phono3py's mesh samples poorly, gives 3% of the conductivity. In grains of 100 nm, whose walls scatter every phonon, it is 1.19 W/(m K), or 98% as much. That includes 0.55 W/(m K) of tunnelling, which was calculated again with the walls' scattering added to the modes' widths. Of the heat in those grains, tunnelling aside, half is carried below 99 cm⁻¹ and nine tenths below 215, and the lowest three branches carry 43%. With tunnelling, the conductivity within such a grain is 0.87 W/(m K) along a, 0.87 along b and 1.82 along c. Tunnelling isn't calculated again for the mean values without four-phonon scattering and with one isotope of each element, but is held at 0.55 W/(m K).", "By the fitted force constants, the lowest optical mode at Γ is 25 cm⁻¹, moving the atoms mostly along c, with 87% of its kinetic energy on Na; and the lowest mode of the waves that double the cell, at M, is 26 cm⁻¹, moving the atoms mostly along c, with 97% of its kinetic energy on Na. Under 40 cm⁻¹ the fit can be off by tens of cm⁻¹, and can hide a weak instability. A mode can be low because its atoms are heavy, so these shares needn't show which atom is held most loosely.", "At 600 K its phonons are strongly damped. Heat then also shifts their frequencies, which is left out, and can change the value by a third or more. Hydrogen's zero-point motion is large, and its effect on the force constants is left out. In our test, r²SCAN gave LiH 1.5 times its measured conductivity, and NaH 3 times a pressed pellet's.", "A separate calculation of its harmonic spectrum, by frozen waves, found no imaginary mode at its own wavevectors."]}, "run_times": {"this_property": ["Drawing of randomly displaced supercells: 2 s on 4 vCPUs (AMD EPYC).", "r²SCAN single point, 58 runs: from 10 s (27 atoms, 18 k-points) to 44 s (45 atoms, 9 k-points) on 4 vCPUs (Intel Xeon), summing to 18 min.", "r²SCAN single point, 104 runs: from 5 s (45 atoms, 12 k-points) to 25 s (45 atoms, 32 k-points) on 16 vCPUs, summing to 16 min.", "r²SCAN DFPT permittivity and Born charges with their ground state (9 atoms, 96 k-points, further k-points of its own for the field's response): 5 s on 16 vCPUs (Intel Xeon).", "phono3py and FourPhonon, phonon Boltzmann transport with three-phonon scattering and randomly sampled four-phonon processes, after a fit of force constants to given forces (9 atoms, 1,053 three-phonon q-points): 4.0 min on 16 vCPUs (AMD EPYC).", "Together these used 6.6 vCPU-hours."]}}